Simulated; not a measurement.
{"title": "C₂H₅* + H* → C₂H₆(g), at two neighbouring top atoms (Ga–C₂H₅ and Ga–H) on otherwise H-covered GaN(0001)", "sort": "recombinative desorption", "process": "epitaxy on GaN from the vapour, or its doping, pretreatment or contamination", "equation": "C₂H₅* + H* → C₂H₆(g)", "surface": "H-covered GaN(0001): the face that ends in Ga. Three top atoms in four bear H, except at the reacting site. The site is two neighbouring top atoms (Ga and Ga), of which the first bears C₂H₅ and the second H. In the equation, * marks a group on the surface.", "series": [{"series": "recombinative desorption, as the reaction changes (crystal: GaN; face: (0001); cover of the other sites: H; site: two neighbouring top atoms)", "what_changes": "the reaction", "here": "C₂H₅* + H* → C₂H₆(g), at two neighbouring top atoms (Ga–C₂H₅ and Ga–H), with one top atom in four uncovered"}, {"series": "recombinative desorption, as the crystal changes (reaction: C₂H₅* + H* → C₂H₆(g); face: (0001); cover of the other sites: H; site: two neighbouring top atoms)", "what_changes": "the crystal", "here": "GaN, at two neighbouring top atoms (Ga–C₂H₅ and Ga–H), with one top atom in four uncovered"}, {"series": "recombinative desorption, as the face changes (reaction: C₂H₅* + H* → C₂H₆(g); crystal: GaN; cover of the other sites: H)", "what_changes": "the face", "here": "(0001), at two neighbouring top atoms (Ga–C₂H₅ and Ga–H), with one top atom in four uncovered"}], "method": {"slab": "The slab has 8 atomic layers, and was built at the bulk's r²SCAN+rVV10 lattice constants. Its lowest two layers are held, as is the underside's ending of H on three dangling bonds in four and BF₃ on the fourth. The top's reconstruction and cover were chosen, and weren't tested against others. For this record DFT relaxed all but the 45 held atoms of the slab's 132 (Ga₄₈B₃C₂H₂₂N₄₈F₉), in a periodic cell of 11.01 by 11.01 Å at 120° (1.05 nm²) that is 27.5 Å high.", "dft": "Plane-wave PAW DFT in our DFT code, with a cutoff of 570 eV (around which the plane waves fade out), a 2×2 mesh of k-points shifted from Γ by 0.5 and 0.5 of a step, Gaussian smearing of 0.02 eV and a dipole correction. Each gas is one molecule in a box, at the same cutoff. Structures were converged on r²SCAN+rVV10's own forces, to 0.03 eV/Å unless a doubt says otherwise, by our optimiser, in which a learned potential only chooses the next point. Each energy is then a single point with a search for lower electronic states, magnetic ones included. The values in HSE06-D3(BJ), rev-vdW-DF2 and RPBE are such single points on r²SCAN+rVV10's structures, and not those methods' own minima or saddles. RPBE has no dispersion term, so can put a state that dispersion binds, as it does a large adsorbed molecule, far too high.", "search": "Paths were searched with the potential PET-MAD (PET-MAD-S 1.6, learned from r²SCAN without spin), with D3(BJ) added. From 1 choice of reacting atoms it relaxed 101 poses with the bonds half made, tried to climb from 7 of them to saddles, and drove the bonds from 10 other starts, and found 10 paths, repeats included. 3 of the lowest paths were then tried in DFT. The record gives one that runs downhill from the gas if there is one, and otherwise the lowest, preferring those without side reactions. Each saddle has a negative curvature in DFT, and was followed down on both sides. A lower path, or another reaction altogether, may exist.", "zero_point_terms": "They are harmonic, from the vibrations of 15 atoms at and around the reacting bonds, with all the others held. Each is for r²SCAN+rVV10's own states, and needn't suit a method whose value is between others."}, "known_errors": ["This sort of step missed our check against measurements. Against 6 measured barriers to the desorption of H₂ from Si, Ge and diamond, and of HCl and HBr from Ge, with zero-point terms added and the lowest of our mechanisms for each, r²SCAN+rVV10 was off by 0.33 eV on average (15% of their mean size), and too high in 4. On the same structures the error was 0.34 eV (15%) in HSE06-D3(BJ), 0.43 eV (19%) in rev-vdW-DF2, 0.49 eV (21%) in RPBE. Of 8 differences over 0.3 eV between those cases, r²SCAN+rVV10 had the right sign in 8, and was off by 0.63 eV (39%) on average. Most of the references rest on desorption peaks with an assumed prefactor, and are uncertain by about 15%. The largest misses, on diamond, are each for one mechanism. ", "In 94 random steps of this kind, a second search with two to four times the tries found a path more than 0.1 eV lower, or one with no barrier, in 6, where barriers averaged 1.0 eV. Six slower ones hadn't ended, and neither search can find a mechanism that wasn't among its routes.", "On our structures, mostly of non-metals, VASP's single points repeated 133 of r²SCAN+rVV10's barriers to 0.008 eV on average (1% of their mean size), and 159 reaction energies to 0.012 eV (1%). A finer k-mesh moved such values by under 0.01 eV on average (under 1%), and by 0.17 eV at most.", "Energies are electronic ones, extrapolated to no smearing, with no zero-point, thermal or entropy terms and no spin–orbit coupling. They hold for this slab and coverage, and the slab's size wasn't varied for this case."], "reacting_bonds": {"site_and_mechanism": "the two groups join and leave", "bonds_to_form": ["C126–H125"], "bonds_to_break": ["Ga6–C126", "Ga3–H125"]}, "outcome": "One saddle was found on the path.", "values": [{"quantity": "barrier", "definition": "The energy of the saddle less that of the surface before the step.", "eV": {"r²SCAN+rVV10": 2.48, "HSE06-D3(BJ)": 2.57, "rev-vdW-DF2": 2.24, "RPBE": 2.21}, "agreement": "The slab's 3 methods with dispersion span 0.33 eV, or 13% of r²SCAN+rVV10's value.", "zero_point_term_to_add_eV": {"r²SCAN+rVV10": -0.08}}, {"quantity": "reverse barrier", "definition": "The energy of the saddle less that of the path's end.", "eV": {"r²SCAN+rVV10": 0.52, "HSE06-D3(BJ)": 0.57, "rev-vdW-DF2": 0.6, "RPBE": 0.72}, "agreement": "The slab's 3 methods with dispersion span 0.08 eV, or 15% of r²SCAN+rVV10's value.", "zero_point_term_to_add_eV": {"r²SCAN+rVV10": -0.14}}, {"quantity": "reaction energy", "definition": "The energy of the products apart less that of the surface before the step. It's negative where the step releases energy. The surface after is the lowest of 2 relaxed forms.", "eV": {"r²SCAN+rVV10": 2.2, "HSE06-D3(BJ)": 2.37, "rev-vdW-DF2": 1.99, "RPBE": 1.18}, "agreement": "The slab's 3 methods with dispersion agree on the sign, and span 0.38 eV, or 17% of r²SCAN+rVV10's value. RPBE, without dispersion, has the same sign as r²SCAN+rVV10.", "zero_point_term_to_add_eV": {"r²SCAN+rVV10": 0.03}}, {"quantity": "reaction energy before anything leaves", "definition": "The energy of the path's end less that of the surface before the step.", "eV": {"r²SCAN+rVV10": 1.96, "HSE06-D3(BJ)": 2.01, "rev-vdW-DF2": 1.65, "RPBE": 1.49}, "agreement": "The slab's 3 methods with dispersion agree on the sign, and span 0.36 eV, or 18% of r²SCAN+rVV10's value. RPBE, without dispersion, has the same sign as r²SCAN+rVV10.", "zero_point_term_to_add_eV": {"r²SCAN+rVV10": 0.05}}, {"quantity": "desorption energy of what leaves", "definition": "The energy of the products apart less that of the path's end. It includes the surface's relaxation afterwards, and no barrier to it was searched for.", "eV": {"r²SCAN+rVV10": 0.24, "HSE06-D3(BJ)": 0.36, "rev-vdW-DF2": 0.35, "RPBE": -0.31}, "agreement": "The slab's 3 methods with dispersion agree on the sign, and span 0.12 eV, or 50% of r²SCAN+rVV10's value. RPBE, without dispersion, has the opposite sign to r²SCAN+rVV10.", "zero_point_term_to_add_eV": {"r²SCAN+rVV10": -0.02}}], "rate_constants": {"about": "log₁₀ of rates in s⁻¹ over one saddle at one site, by harmonic transition-state theory. Each takes its method's energies, and r²SCAN+rVV10's quantum vibrations of the atoms that the zero-point terms cover, with those under 50 cm⁻¹ raised to that. The spread is that of the methods with dispersion. It isn't the whole error, since tunnelling, other paths, anharmonic motion and the other atoms' entropy are left out. None is given where a barrier is too low for the theory, or from a molecule that the method binds by under 3kT. They haven't been checked against measurements, and aren't rates of growth or etching.", "tables": [{"of": "From the surface before the step over the saddle.", "rates": [{"celsius": 700, "log10_per_second": {"r²SCAN+rVV10": 1.0, "HSE06-D3(BJ)": 0.5, "rev-vdW-DF2": 2.2, "RPBE": 2.4}, "spread_in_decades": 1.7}, {"celsius": 900, "log10_per_second": {"r²SCAN+rVV10": 3.1, "HSE06-D3(BJ)": 2.7, "rev-vdW-DF2": 4.1, "RPBE": 4.3}, "spread_in_decades": 1.4}, {"celsius": 1100, "log10_per_second": {"r²SCAN+rVV10": 4.6, "HSE06-D3(BJ)": 4.3, "rev-vdW-DF2": 5.5, "RPBE": 5.6}, "spread_in_decades": 1.2}]}, {"of": "Backwards from the path's end over the saddle. The molecule can desorb instead, so this doesn't rank gases by how readily they react.", "rates": [{"celsius": 700, "log10_per_second": {"r²SCAN+rVV10": null, "HSE06-D3(BJ)": 9.6, "rev-vdW-DF2": 9.4, "RPBE": null}}, {"celsius": 900, "log10_per_second": {"r²SCAN+rVV10": null, "HSE06-D3(BJ)": 10.0, "rev-vdW-DF2": 9.9, "RPBE": null}}]}]}, "states": {"about": "All of these are r²SCAN+rVV10's, unless a key names another method. An atom's number is its place in the cell, and a bonded neighbour is any atom within about 1.3 times the sum of the covalent radii, which at a saddle can be a mere contact. Energies count from the surface before the step, with any arriving gas far away. An imaginary wavenumber is from DFT's curvature along a direction that the optimiser's model gave, so its size is a lower limit. Atoms' moments are Hirshfeld's. A slab's gap and edges are those of the whole thin slab at its k-points, surface states and underside included, so they aren't the material's own. Those points omit Γ, so they can overstate even the slab's gap, and serve only to compare states. Where a molecule has no bound empty level, its LUMO is a state of its box. The dipole is the whole cell's, and is positive where its positive end is on top.", "in_order": [{"state": "the surface before the step", "is": "a minimum", "energy_eV": 0.0, "lengths_Å": {"C126–H125": 3.12, "Ga6–C126": 1.98, "Ga3–H125": 1.55}, "bonded_neighbours_Å": {"Ga3": "H125 1.55, N17 1.96, N15 1.98, N13 1.98", "Ga6": "N17 1.98, N16 1.99, N20 2.00, C126 1.98", "H125": "Ga3 1.55", "C126": "H131 1.09, H132 1.09, C127 1.53, Ga6 1.98"}, "bader_charges_e": {"Ga3": 1.5, "Ga6": 1.53, "H125": -0.38, "C126": -0.36}, "gap_eV": {"r²SCAN+rVV10": 3.23, "HSE06-D3(BJ)": 4.11}, "band_edges_from_the_vacuum_eV": {"r²SCAN+rVV10": {"highest_filled": -6.77, "lowest_empty": -3.55}, "HSE06-D3(BJ)": {"highest_filled": -7.3, "lowest_empty": -3.19}}, "dipole_e_Å": 0.84}, {"state": "the path's start", "is": "a minimum", "energy_eV": 0.0, "lengths_Å": {"C126–H125": 3.12, "Ga6–C126": 1.99, "Ga3–H125": 1.55}}, {"state": "the saddle", "is": "a saddle", "energy_eV": 2.48, "lengths_Å": {"C126–H125": 1.36, "Ga6–C126": 2.23, "Ga3–H125": 1.91}, "angles_deg": {"Ga6–C126–H125": 68, "Ga3–H125–C126": 170}, "imaginary_wavenumber_per_cm": 1036, "bonded_neighbours_Å": {"Ga3": "H125 1.91, N15 2.08, N17 2.09, N13 2.09", "Ga6": "N17 1.90, N16 1.94, N20 1.96, C126 2.23", "H125": "C126 1.36, Ga3 1.91", "C126": "H132 1.09, H131 1.11, H125 1.36, C127 1.53, Ga6 2.23"}, "bader_charges_e": {"Ga3": 0.88, "Ga6": 1.61, "H125": 0.06, "C126": -0.36}, "gap_eV": {"r²SCAN+rVV10": 1.37, "HSE06-D3(BJ)": 1.94}, "dipole_e_Å": 0.96}, {"state": "the path's end", "is": "a minimum", "energy_eV": 1.96, "lengths_Å": {"C126–H125": 1.1, "Ga6–C126": 2.75, "Ga3–H125": 2.78}, "bonded_neighbours_Å": {"Ga3": "N15 2.15, N13 2.18, N17 2.20", "Ga6": "N17 1.85, N16 1.90, N20 1.91", "H125": "C126 1.10", "C126": "H132 1.09, H131 1.10, H125 1.10, C127 1.52"}, "bader_charges_e": {"Ga3": 0.65, "Ga6": 1.62, "H125": -0.03, "C126": -0.03}, "gap_eV": {"r²SCAN+rVV10": 1.15, "HSE06-D3(BJ)": 1.69}, "dipole_e_Å": 0.94}, {"state": "the surface after the step", "is": "a minimum", "bonded_neighbours_Å": {"Ga3": "N17 1.97, N13 1.99, N15 2.01", "Ga6": "N17 1.97, N16 1.99, N20 2.01"}, "bader_charges_e": {"Ga3": 1.12, "Ga6": 1.12}, "moments_muB": {"cell": 0.0, "Ga3": -0.51, "Ga6": 0.51}, "gap_eV": {"r²SCAN+rVV10": 1.36, "HSE06-D3(BJ)": 1.85}, "band_edges_from_the_vacuum_eV": {"r²SCAN+rVV10": {"highest_filled": -5.29, "lowest_empty": -3.93}, "HSE06-D3(BJ)": {"highest_filled": -5.46, "lowest_empty": -3.61}}, "dipole_e_Å": 0.69}, {"state": "the leaving gas", "is": "a molecule of C₂H₆", "lengths_Å": {"C126–H125": 1.09}, "bonded_neighbours_Å": {"H125": "C126 1.09", "C126": "H131 1.09, H125 1.09, H132 1.09, C127 1.52"}, "bader_charges_e": {"H125": -0.02, "C126": 0.06}, "homo_lumo_gap_eV": {"r²SCAN+rVV10": 8.36, "HSE06-D3(BJ)": 8.75}}]}, "structures": {"about": "Positions in Å of the reacting groups and the atoms that hold them, with the vacuum along +z. The slab is periodic in its plane, so two bonded atoms may be printed a cell apart. The minima and saddles are r²SCAN+rVV10's.", "the path's start": "Ga3 0.90 1.62 16.50; Ga6 3.65 3.13 16.55; N13 1.81 0.01 15.77; N15 -0.92 1.57 15.74; N16 4.62 1.60 15.74; N17 1.84 3.18 15.77; N20 4.59 4.73 15.80; H125 0.78 1.61 18.04; C126 3.66 2.73 18.49; C127 3.66 1.22 18.78; H128 3.59 1.00 19.85; H129 2.78 0.71 18.35; H130 4.58 0.74 18.45; H131 4.53 3.18 18.96; H132 2.78 3.19 18.95", "the saddle": "Ga3 0.96 1.63 16.74; Ga6 3.58 3.14 16.37; N13 1.80 -0.01 15.76; N15 -0.89 1.56 15.80; N16 4.60 1.60 15.76; N17 1.81 3.22 15.69; N20 4.59 4.73 15.82; H125 2.33 2.30 17.88; C126 3.46 2.67 18.54; C127 3.70 1.29 19.15; H128 4.36 1.34 20.03; H129 2.76 0.83 19.44; H130 4.21 0.62 18.45; H131 4.45 3.16 18.43; H132 2.92 3.34 19.22", "the path's end": "Ga3 0.89 1.59 16.92; Ga6 3.63 3.17 16.15; N13 1.80 -0.02 15.78; N15 -0.93 1.55 15.77; N16 4.61 1.59 15.78; N17 1.82 3.21 15.76; N20 4.61 4.76 15.79; H125 2.84 3.01 18.30; C126 3.76 2.86 18.89; C127 3.82 1.43 19.38; H128 4.67 1.27 20.04; H129 2.90 1.15 19.90; H130 3.94 0.72 18.55; H131 4.67 3.14 18.35; H132 3.67 3.58 19.71"}, "run_times": ["relaxations with the learned potential PET-MAD and D3(BJ) (132 atoms): 31 s on 8 vCPUs (AMD EPYC).", "search for the step's paths with the learned potential PET-MAD and D3(BJ) (132 atoms): 2,142 s on 16 vCPUs (AMD EPYC).", "r²SCAN+rVV10 relaxation in our DFT code, with the learned potential PET-MAD choosing the steps, 4 runs (124 to 132 atoms): 100 to 466 s each on 16 vCPUs (AMD EPYC, Intel Xeon).", "r²SCAN+rVV10 single point in our DFT code, with a search for lower electronic states, 8 runs (124 to 132 atoms): 146 to 1,210 s each on 16 vCPUs (AMD EPYC, Intel Xeon).", "r²SCAN+rVV10 search for saddles and their ends in our DFT code, with the learned potential PET-MAD choosing the steps (132 atoms): 5,645 s on 16 vCPUs (Intel Xeon).", "r²SCAN+rVV10 relaxation of a molecule in our DFT code, with the learned potential PET-MAD choosing the steps (8 atoms): 38 s on 8 vCPUs (AMD EPYC 9755).", "r²SCAN+rVV10 single point of a molecule in our DFT code, with a search for lower electronic states (8 atoms): 44 s on 8 vCPUs (Intel Xeon).", "rev-vdW-DF2 single point of a molecule in our DFT code, with a search for lower electronic states (8 atoms): 32 s on 8 vCPUs (Intel Xeon).", "RPBE single point of a molecule in our DFT code, with a search for lower electronic states (8 atoms): 16 s on 8 vCPUs (Intel Xeon).", "HSE06-D3(BJ) single point of a molecule in our DFT code, with a search for lower electronic states (8 atoms): 33 s on 8 vCPUs (Intel Xeon).", "rev-vdW-DF2 single point in our DFT code, with a search for lower electronic states (132 atoms): 291 s on 16 vCPUs (AMD EPYC 9755).", "RPBE single point in our DFT code, with a search for lower electronic states (132 atoms): 308 s on 16 vCPUs (Intel Xeon).", "HSE06-D3(BJ) single point in our DFT code, with a search for lower electronic states (132 atoms): 2,538 s on 16 vCPUs (Intel Xeon).", "rev-vdW-DF2 single points on 3 structures in our DFT code, with a search for lower electronic states (132 atoms): 616 s on 16 vCPUs (AMD EPYC).", "RPBE single points on 3 structures in our DFT code, with a search for lower electronic states (132 atoms): 357 s on 16 vCPUs (AMD EPYC).", "HSE06-D3(BJ) single points on 3 structures in our DFT code, with a search for lower electronic states (132 atoms): 2,481 s on 32 vCPUs (AMD EPYC 9755).", "r²SCAN+rVV10 force constants by finite differences in our DFT code, 4 runs (124 to 132 atoms): 1,968 to 3,146 s each on 16 vCPUs (Intel Xeon).", "r²SCAN+rVV10 force constants by finite differences in our DFT code (8 atoms): 262 s on 8 vCPUs (Intel Xeon)."]}